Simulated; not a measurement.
{"formula": "P2O5", "space_group": "P4_12_12", "property": "effective masses", "method": {"name": "r²SCAN without spin–orbit coupling or phonons, as the bare bands' conductivity masses, averaged over each edge's carriers at 300 K", "program": "The DFT code and BoltzTraP2 26.3.1", "known_error": "We have no test on bands as narrow as its holes', whose masses depend strongly on the functional, and whose real carriers often hop as small polarons, while in our tests the electrons' masses of 12 semiconductors were 8% off HSE06's."}, "notes": ["A carrier's mass is the harmonic mean over directions.", "The distance to the next band is the least at one k-point, among the states within 0.1 eV of the edge.", "The remaining notes are on the crystal's structure and ground state.", "The gap in r²SCAN is typically 20 to 30% too narrow, by our tests."], "values": {"electron_mass_mₑ": 0.53, "electron_masses_by_direction_mₑ": {"in the ab plane": 0.55, "along c": 0.49}, "electron_density_of_states_mass_mₑ": 0.52, "effective_density_of_conduction_states_at_300_K_per_cm3": 9.4e+18, "conduction_bottom_at": "Γ", "distance_to_the_next_conduction_band_eV": 1.78, "hole_mass_mₑ": 3.7, "hole_masses_by_direction_mₑ": {"in the ab plane": 6.1, "along c": 2.1}, "hole_density_of_states_mass_mₑ": 3.7, "effective_density_of_valence_states_at_300_K_per_cm3": 1.8e+20, "valence_top_at": "Γ", "distance_to_the_next_valence_band_eV": 0.01}, "structure": {"cell": {"a": 8.019, "c": 4.352}, "sites": [["P", "4a", 0.0971, 0.0971, 0], ["P", "4a", 0.7165, 0.7165, 0], ["O", "4a", 0.4503, 0.4503, 0], ["O", "8b", 0.0313, 0.7574, 0.6628], ["O", "8b", 0.1608, 0.2577, 0.7625]], "relaxed_in": "r²SCAN", "starting_structure": "a guess, made by putting other elements into another crystal's structure, and relaxing or resizing it with learned potentials"}, "ground_state": {"method": "r²SCAN", "program": "dft", "energy_above_hull_meV_per_atom": 28, "magnetic_order": "none"}, "notes_on_the_results": {"notes": ["The remaining notes are on the crystal's structure and ground state.", "The crystal's relaxation began in space group P2_12_12_1 with 28 atoms in the primitive cell, and ended within 0.03 Å of the higher symmetry of space group P4_12_12.", "The crystal lies 28 meV per atom above another structure of this formula, a measured one (COD 2003536) in space group Pnma, whose strongest bonds, judged by their lengths, form layers."]}, "run_times": {"this_property": ["r²SCAN single point with band energies, 5 runs (28 atoms, 32 k-points): from 10 s (bands at 46 k-points) to 48 s (bands at 320 k-points) on 16 vCPUs (AMD EPYC), summing to 2.2 min.", "BoltzTraP2, band interpolation and Boltzmann transport (28 atoms, 3 bands, 258 irreducible k-points): 3 s on 4 vCPUs (AMD EPYC).", "Together these used 35 vCPU-minutes."]}}